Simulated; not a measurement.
{"formula": "SrGaAlS4", "space_group": "P4/nbm", "property": "point defect", "of": {"defect": "Ho on Sr's site"}, "method": {"name": "HSE06 supercell at one k-point, with the atoms held where r²SCAN left them after a search in PBEsol, and corrected for its size, with the 4f electrons of Ho held in the core, as many as Ho³⁺ has", "program": "VASP 6.6.1, with our DFT code for the band gap and the permittivities, and pydefect 0.10.1 for the correction", "known_error": "This sort of defect wasn't checked systematically, but donors' levels deeper than 0.1 eV were 0.3 eV from measured ones on average, and anion vacancies' 0.5 eV; any level at which the 4f shell of Ho gains or loses an electron is missing, and so is any charge that needs one."}, "notes": ["Charges from +1 to −1 were calculated, in a supercell of 56 atoms whose images lie 11.9 Å apart. There, at one mean-value k-point, away from Γ, VASP relaxed eleven defect structures with PBEsol, and then, with r²SCAN, the best at each charge that the defect held. A relaxation stops, often at its first step in the second functional, once it is predicted to gain under 4 meV more in the first or 8 meV in the second, and that gain is counted. One that runs out of steps may have up to 50 meV left. The size correction (after Kumagai and Oba) uses a static permittivity of 7.9 to 9.5 by axis.", "This Ho has its usual valence at a charge of +1, so at −1 the last electrons may be trapped on the host's atoms beside it. Only the nearest neighbours are listed, so longer bonds may be left out.", "The remaining notes are on the crystal's structure and ground state.", "The gap in r²SCAN is typically 20 to 30% too narrow, by our tests."], "caution": "Some of these results are doubtful; see the notes after them.", "structure": {"origin_choice": 2, "cell": {"a": 7.487, "c": 5.948}, "sites": [["Sr", "2a", 0.25, 0.25, 0], ["Ga", "2d", 0.75, 0.25, 0.5], ["Al", "2c", 0.75, 0.25, 0], ["S", "8m", 0.0873, 0.9127, 0.2445]], "relaxed_in": "r²SCAN", "starting_structure": "a calculated one, made by putting other elements into a structure from the Materials Project or the Crystallography Open Database and relaxing it with the learned potential PET-OMat"}, "values": {"host_band_gap_eV": 3.74, "stable_charges": null, "transition_levels": [{"charges": "+1/-1", "above_valence_band_eV": null, "below_conduction_band_eV": null}]}, "ground_state": {"method": "r²SCAN", "program": "our DFT code", "energy_above_hull_meV_per_atom": 21, "magnetic_order": "none"}, "notes_on_the_results": {"notes": ["VASP then ran HSE06 on four of the defect's structures and on the perfect cell, with the atoms held. Those are the states that were stable in r²SCAN or might become so, and the hybrid hasn't tested any other charge. The valence-band top is the perfect cell's highest level, moved by r²SCAN's step from its k-point to the true top, and the gap of 3.7 eV is HSE06's by our DFT code.", "As the Fermi level rises through the gap, the defect's charge seems to go from +1 to −1. (+1/−1) isn't settled: at a charge of 0, the study in r²SCAN, with self-interaction taken out, traps its electron, and the hybrid binds it less than that study does, and by under 0.6 eV if at all, on a structure from that study. Whatever that state's energy, the charges +1 and −1 cross 3.53 eV above the valence-band top and 0.21 eV below the conduction-band bottom, so the donor level is at least that deep. The charge of −1 may not be stable at all, since the state at a charge of 0 may lie lower.", "Counting from the valence-band top, the study from r²SCAN's energies, in the same gap, has (+1/0) at 3.30 eV. That study's energy at a charge of 0 isn't plain r²SCAN's, whose self-interaction tends to spread a carrier. The trapped electron's energy is taken from its orbital, as calculated in the same structure without that carrier. Not all of that study's levels are settled.", "At a charge of +1, it has 8 S at 2.98 Å and 4 Al at 3.66 Å, where Sr had 8 S at 3.16 Å and 4 Al at 3.74 Å. At a charge of −1, it has 8 S at 2.63 to 3.09 Å and 4 Al at 3.59 to 3.74 Å, where Sr had 8 S at 3.16 Å and 4 Al at 3.74 Å.", "With self-interaction taken out, the study in r²SCAN traps an electron 0.44 eV from the conduction-band bottom, at a charge of 0. Methods can differ by half an eV or more on such a carrier, even on one structure.", "The 4f electrons of Ho are held in the core, so any band edge, level or trapping that they would bring is left out. At a charge of −1 the extra electrons spread widely from each of the search's usual starting structures that settled in PBEsol, whose conduction band lies too low. So four distorted starting structures were relaxed again at a k-point where that band lies 0.29 eV higher. The lowest structure that kept those electrons localised was relaxed in r²SCAN at the usual k-point, and kept them there too.", "These further numbers aren't settled. A state at a charge of 0 isn't counted, since a carrier is bound less than in r²SCAN with its self-interaction taken out. If it is counted, then by HSE06's own states, at +1, 0 and −1, the metastable (+1/0) lies 0.10 eV below the conduction-band bottom. At a charge of 0 another structure lies 0.03 eV lower, but there a carrier has a wide orbital, which in so small a cell gains too much by exchange with itself.", "No starting structure put a second electron into the first one's distortion, so a state with two may lie lower than any here, which would deepen its level or add one.", "HSE06 often makes so wide a gap too narrow, by a few tenths of an eV or, in the widest, by over 2 eV, so levels may lie further from one edge or both than is given, and one just inside the true gap may be missed."]}, "run_times": {"this_property": ["Our DFT code, r²SCAN single point (14 atoms, 36 k-points): 10 s on 4 vCPUs (AMD EPYC).", "Our DFT code, HSE06 single point with band energies (14 atoms, 16 k-points, bands at 2 k-points): 41 s on 16 vCPUs (AMD EPYC).", "Our DFT code, r²SCAN single point with band energies (14 atoms, 54 k-points, bands at 4 k-points): 9 s on 4 vCPUs (AMD EPYC).", "Our DFT code, r²SCAN DFPT Γ-point phonons, permittivity and Born charges with their ground state (14 atoms, 36 k-points, further k-points of its own for the field's response): 23 s on 16 vCPUs (AMD EPYC).", "pydefect, finite-size charge corrections, 17 runs: 2 s each on 4 vCPUs (Intel Xeon), summing to 34 s.", "Its runs, timed or not, include those on the perfect crystal, and the semilocal search for the defect's structures."]}}